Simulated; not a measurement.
{"formula": "Ag3TiF7", "space_group": "R3m", "property": "Seebeck coefficient against doping and temperature", "of": {"carriers": "holes"}, "method": {"name": "Boltzmann equation at a constant relaxation time, on r²SCAN's bands with spin–orbit coupling", "program": "The DFT code and BoltzTraP2 26.3.1", "known_error": "In our only tests with gaps over 1 eV in r²SCAN, on three oxides and TiCoSb, whose gaps reach 2.2 eV, it fell short of all 14 measured coefficients, typically by a third."}, "notes": ["BoltzTraP2 interpolated the bands from 56 k-points that symmetry leaves distinct, and misses further points near the edges by about 2 meV.", "Each mass is that of one parabolic band with as many holes and the same conductivity or Seebeck coefficient.", "The values without an axis are for grains of all orientations side by side.", "While one sign of carrier conducts, the coefficient depends on how the relaxation time changes with energy, and not on its length. The second set of values has scattering in proportion to the density of states, which in doped crystals missed measurements by more, nearly always falling short, and sometimes had the wrong sign.", "Doping only moves the Fermi level in the static crystal's bands, which is crude at 10²¹ per cm³. Phonon drag and polarons are left out, and whether the crystal can be so doped or so heated isn't calculated.", "The remaining notes are on the crystal's structure and ground state.", "r²SCAN puts Cu's and Ag's filled d levels too high, so such a compound's gap is typically 1 to 2 eV too narrow, and can close."], "caution": "Some of these results are doubtful; see the notes after them.", "values": {"net_doping_per_cm3": [1e+18, 1e+19, 1e+20, 1e+21], "seebeck_coefficient_microvolt_per_K": {"300 K": [875, 676, 478, 279], "600 K": [908, 710, 511, 311], "900 K": [917, 720, 522, 322]}, "seebeck_coefficient_with_scattering_by_density_of_states_microvolt_per_K": {"300 K": [888, 689, 491, 295], "600 K": [926, 728, 529, 330], "900 K": [821, 735, 537, 337]}, "seebeck_coefficient_by_axis_microvolt_per_K": {"a": {"300 K": [868, 669, 471, 271], "600 K": [898, 700, 501, 301], "900 K": [911, 714, 515, 315]}, "c": {"300 K": [886, 688, 490, 292], "600 K": [921, 722, 524, 324], "900 K": [926, 728, 530, 330]}}, "conductivity_over_relaxation_time_1e18_per_ohm_m_s": {"300 K": [0.0018, 0.018, 0.18, 1.7], "600 K": [0.0014, 0.015, 0.14, 1.4], "900 K": [0.0012, 0.012, 0.12, 1.2]}, "conductivity_over_relaxation_time_by_axis_1e18_per_ohm_m_s": {"a": {"300 K": [0.0017, 0.017, 0.17, 1.6], "600 K": [0.0012, 0.012, 0.12, 1.2], "900 K": [0.00099, 0.0099, 0.099, 0.97]}, "c": {"300 K": [0.002, 0.02, 0.2, 2.0], "600 K": [0.0019, 0.019, 0.19, 1.8], "900 K": [0.0016, 0.016, 0.16, 1.6]}}, "fermi_level_below_the_valence_band_top_eV": {"300 K": [-0.21, -0.16, -0.1, -0.03], "600 K": [-0.47, -0.35, -0.23, -0.11], "900 K": [-0.73, -0.55, -0.37, -0.19]}, "conductivity_mass_in_electron_masses": {"300 K": [16, 16, 16, 16], "600 K": [19, 19, 19, 20], "900 K": [24, 24, 24, 24]}, "seebeck_mass_in_electron_masses": {"300 K": [19, 19, 19, 19], "600 K": [12, 12, 12, 12], "900 K": [9.0, 9.0, 8.9, 8.7]}, "highest_power_factor_over_relaxation_time_1e10_W_per_m_K2_s": {"300 K": 14, "600 K": 14, "900 K": 12}, "doping_at_that_power_factor_per_cm3": {"300 K": 1e+21, "600 K": 1e+21, "900 K": 1e+21}, "seebeck_coefficient_at_that_power_factor_microvolt_per_K": {"300 K": 279, "600 K": 311, "900 K": 322}, "gap_of_these_bands_eV": 1.89}, "structure": {"cell": {"a": 7.198, "c": 9.718}, "sites": [["Ag", "9b", 0.1387, 0.8613, 0], ["Ti", "3a", 0, 0, 0.6222], ["F", "3a", 0, 0, 0.4251], ["F", "9b", 0.1188, 0.8812, 0.7574], ["F", "9b", 0.1834, 0.8166, 0.2424]], "relaxed_in": "r²SCAN", "starting_structure": "a calculated one from the Alexandria database"}, "ground_state": {"method": "r²SCAN", "program": "dft", "energy_above_hull_meV_per_atom": 31, "magnetic_order": "none"}, "notes_on_the_results": {"notes": ["The holes are so heavy that they may hop rather than move in bands, which the calculation assumes.", "The bands have a gap of 1.89 eV, against a gap of 1.96 eV without spin–orbit coupling.", "Within 0.3 eV of their top, the valence bands have maxima at the zone-boundary point k = (0.5, 0, 0.5) (one valley), at a point near k = (0.28, 0.4, 0.5) (one valley, in one spin–orbit branch, 0.05 eV lower), at a point near k = (0.1, 0.5, 0.51) (one valley, in one spin–orbit branch, 0.07 eV lower), at Γ (one valley, in one spin–orbit branch, 0.09 eV lower) and further off at other points. Here k is in the reciprocal axes of the conventional cell. Valleys with a barrier of under 15 meV between them count as one. Where the coupling parts the spins, a valley that is named for a point may lie beside it.", "At 900 K and light doping, the undoped crystal's own electrons and holes shrink the second set's values, which then hang on the gap.", "The highest power factor is sought among the dopings of 10¹⁷ to 10²¹ per cm³ that give the coefficient the carriers' own sign, and leave the Fermi level within 0.5 eV of the gap. At 300, 600 and 900 K it is still rising at one of those limits."]}, "run_times": {"this_property": ["r²SCAN+SOC single point with band energies, 2 runs (11 atoms, 80 k-points): 10 s (bands at 44 k-points) and 16 s (bands at 52 k-points) on 16 vCPUs (Intel Xeon).", "BoltzTraP2, band interpolation and Boltzmann transport (11 atoms, 28 bands, 56 irreducible k-points): 9 s on 4 vCPUs (AMD EPYC).", "BoltzTraP2, band interpolation and search for valleys (11 atoms, 28 bands, 56 irreducible k-points): 2 s on 4 vCPUs (AMD EPYC).", "Together these used 7.7 vCPU-minutes."]}}